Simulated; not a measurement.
{"material": "CoAl(110) on KCl(110) (rock salt structure)", "family": "metal films on oxides and halides", "design": {"metal": "CoAl(110)", "substrate": "KCl(110)"}, "interface": "CoAl(110) on KCl(110) (rock salt structure)", "metal_structure": "caesium chloride", "model": "A clean film on a clean face, at 0 K. It is strained to a common cell with at least six of its atoms to a layer, and never to a smaller one or a multiple of that, even where the two lattices match, so it usually meets the face at many different sites. The work of adhesion is the work to part them, or twice the metal's surface energy if that is less. The contact angle follows from it by the Young–Dupré equation.", "method": "r²SCAN+rVV10 with PAW at 450 eV, in the DFT code. The learned potential PET-MAD searched for the face's reconstruction and the film's placing, and DFT relaxed the lowest that it found, with the ceramic's lower half held and the film's outer layers rigid. There is no dipole correction. Each material's crystal and surface energy, and an insulator's band edges, were calculated once beforehand, and aren't among this design's timed runs.", "check_against_measurements": {"summary": "The work of adhesion was compared with published wetting, mostly read at second hand (Harding 1970, Ogino 1973, Li 1992, Gladkikh 2015, and others). Nearly all is of liquid drops, whose works were divided by 0.78, the median ratio of the liquids' measured tensions to the calculated surface energies. On 46 pairs, changes were 0.73 J/m² off, against 0.84 for predicting none, but changes of substrate alone were no better than predicting none, and Fe, Co and Ni on silica came out about 1 J/m² too low. So the least change is supported only for a change of metal. A single contact angle, fitted to all pairs, does better, at 0.60. Pairs that reacted in the laboratory were left out, though some are allowed here, such as Ti on MgO. The angle was not scored, and the height and the barrier are unchecked. Three pairs that were found later, on Y₂O₃ and BaTiO₃, were missed by 0.4 to 0.6 J/m², and leave those figures nearly as they are. Only 16 of the listed crystals were compared, so the rest are unchecked, as are films of Sb, Bi and compounds.", "properties": {"work of adhesion": {"bar": "missed, with an error in a change of 0.73 J/m² where at most 0.45 was allowed, and 73% of signs right where 80% were needed", "least_change_taken_as_resolved": "0.8 J/m²"}}, "failed": {"a work of adhesion's change between two substrates": "an error in a change of 0.68 J/m², against a bar of 0.45 and 0.60 for predicting no change"}}, "known_limit": "The work to part is the strained film's, while the metal's surface energy is the unstrained one. The contact angle, the cap on the work of adhesion and any interface energy therefore mix the two, and may be biased where the strain changes the film's area by over 5%, as it does in this cell. The size of that bias wasn't calculated.", "warnings": ["The film is perfectly ordered, and none of its elements is let gather at a face. Its contact angle is only formal."], "work_of_adhesion_J_per_m2": 0.38, "work_to_part_J_per_m2": 0.38, "work_to_part_before_sides_relax_J_per_m2": 0.55, "work_to_part_by_PET_MAD_J_per_m2": 0.1, "given_back_as_sides_relax_J_per_m2": {"film": 0.11, "ceramic": 0.06}, "contact_angle_degrees": 149, "metal_surface_energy_J_per_m2": 2.67, "ceramic_surface_energy_mean_of_both_faces_J_per_m2": 0.36, "first_layer_above_highest_ceramic_atom_angstrom": 2.53, "first_layer_to_nearest_ceramic_atom": {"Al–K": {"least_angstrom": 3.3, "mean_angstrom": 3.86, "film_atoms": 8, "film_atoms_near_the_least": 3, "near_means_within_angstrom": 0.35}, "Al–Cl": {"least_angstrom": 2.52, "mean_angstrom": 3.6, "film_atoms": 8, "film_atoms_near_the_least": 1, "near_means_within_angstrom": 0.35}, "Co–K": {"least_angstrom": 3.4, "mean_angstrom": 4.03, "film_atoms": 8, "film_atoms_near_the_least": 2, "near_means_within_angstrom": 0.35}, "Co–Cl": {"least_angstrom": 2.49, "mean_angstrom": 3.8, "film_atoms": 8, "film_atoms_near_the_least": 1, "near_means_within_angstrom": 0.35}}, "in_the_top_angstrom_of_a_cell_of_the_bare_face": "1 Cl and 1 K", "area_angstrom2": 82.5, "film_principal_strains": [-0.0418, -0.0418], "angle_as_laid_between_film_shortest_in_plane_bond_and_face_shortest_repeat_degrees": 19.5, "k_mesh": [3, 3, 1], "electron_barrier_with_HSE06_edges_eV": 2.82, "ceramic_HSE06_gap_on_its_mesh_eV": 6.6, "barrier_range_over_the_middle_atoms_eV": 0.71, "barrier_definition": "The bulk's HSE06 conduction edge, lined up on the electrostatic potential at the slab's middle atoms, less the slab's r²SCAN+rVV10 Fermi level. The range is the span of those atoms' line-ups. That span is between single sites of a thin, relaxed slab, and isn't the mean's error. In 173 test designs the innermost atoms alone moved the mean by at most about 0.25 eV.", "bulk_HSE06_and_r2SCAN_edges_seconds_on_16_CPUs": 6, "crystals": ["CoAl is indexed in Pm-3m, with a = 2.818 Å, as DFT relaxed it. It started from the Materials Project's entry mp-284, which PET-MAD relaxed first."], "structure_relaxed_by_PET_MAD": {"cell_angstrom": [[4.409, 6.235, 0.0], [-8.818, 6.235, 0.0], [0.0, 0.0, 26.899]], "elements": ["K", "K", "K", "Cl", "Cl", "Cl", "K", "K", "K", "Cl", "Cl", "Cl", "K", "K", "K", "Cl", "Cl", "Cl", "K", "K", "K", "Cl", "Cl", "Cl", "Al", "Al", "Al", "Al", "Al", "Al", "Al", "Al", "Co", "Co", "Co", "Co", "Co", "Co", "Co", "Co", "Al", "Al", "Al", "Al", "Al", "Al", "Al", "Al", "Co", "Co", "Co", "Co", "Co", "Co", "Co", "Co", "Al", "Al", "Al", "Al", "Al", "Al", "Al", "Al", "Co", "Co", "Co", "Co", "Co", "Co", "Co", "Co", "Al", "Al", "Al", "Al", "Al", "Al", "Al", "Al", "Co", "Co", "Co", "Co", "Co", "Co", "Co", "Co"], "positions_angstrom": [[-2.206, 9.35, 5.544], [-6.615, 9.35, 5.544], [-2.206, 3.114, 5.544], [-2.202, 6.231, 5.5], [-6.611, 6.231, 5.5], [2.207, 6.231, 5.5], [-4.409, 6.235, 7.645], [0.0, 0.0, 7.645], [0.0, 6.235, 7.645], [-4.409, 9.353, 7.645], [0.0, 3.118, 7.645], [-4.409, 3.118, 7.645], [-2.213, 9.35, 9.876], [2.162, 3.103, 10.008], [-2.168, 3.122, 9.939], [-2.181, 6.215, 9.876], [-6.682, 6.264, 9.958], [2.243, 6.204, 9.937], [-4.364, 6.127, 12.1], [-8.852, 6.087, 12.183], [0.0, 6.396, 12.052], [-4.409, 9.216, 12.136], [0.038, 3.298, 12.86], [0.002, 9.368, 11.874], [4.437, 7.435, 15.336], [6.65, 10.596, 15.258], [2.188, 9.029, 15.263], [4.404, 12.155, 15.342], [-0.033, 10.611, 15.263], [2.188, 13.716, 15.231], [-2.201, 12.146, 15.264], [0.005, 15.282, 14.602], [4.424, 9.8, 15.246], [2.208, 6.697, 15.447], [2.186, 11.374, 15.433], [-0.006, 8.254, 15.441], [-0.009, 12.986, 15.441], [-2.261, 9.799, 15.455], [-2.134, 14.495, 15.434], [-4.394, 11.318, 15.454], [5.51, 9.028, 17.341], [3.305, 5.9, 17.383], [3.306, 10.576, 17.347], [1.096, 7.47, 17.383], [1.094, 12.15, 17.376], [-1.114, 9.027, 17.379], [-1.102, 13.712, 17.388], [-3.315, 10.575, 17.394], [3.31, 8.253, 17.4], [5.501, 11.351, 17.402], [1.096, 9.81, 17.409], [3.299, 12.921, 17.422], [-1.109, 11.369, 17.423], [1.093, 14.484, 17.41], [-3.302, 12.919, 17.432], [-1.102, 16.036, 17.412], [4.404, 7.466, 19.406], [6.609, 10.583, 19.406], [2.2, 9.024, 19.406], [4.404, 12.142, 19.406], [-0.004, 10.583, 19.406], [2.2, 13.701, 19.406], [-2.209, 12.142, 19.406], [-0.004, 15.26, 19.406], [4.404, 9.804, 19.406], [2.2, 6.686, 19.406], [2.2, 11.363, 19.406], [-0.004, 8.245, 19.406], [-0.004, 12.921, 19.406], [-2.209, 9.804, 19.406], [-2.209, 14.48, 19.406], [-4.413, 11.363, 19.406], [5.507, 9.024, 21.399], [3.302, 5.907, 21.399], [3.302, 10.583, 21.399], [1.098, 7.466, 21.399], [1.098, 12.142, 21.399], [-1.107, 9.024, 21.399], [-1.107, 13.701, 21.399], [-3.311, 10.583, 21.399], [3.302, 8.245, 21.399], [5.507, 11.363, 21.399], [1.098, 9.804, 21.399], [3.302, 12.921, 21.399], [-1.107, 11.363, 21.399], [1.098, 14.48, 21.399], [-3.311, 12.921, 21.399], [-1.107, 16.039, 21.399]]}, "structure_relaxed_by_DFT": {"cell_angstrom": [[4.409, 6.235, 0.0], [-8.818, 6.235, 0.0], [0.0, 0.0, 26.899]], "elements": ["K", "K", "K", "Cl", "Cl", "Cl", "K", "K", "K", "Cl", "Cl", "Cl", "K", "K", "K", "Cl", "Cl", "Cl", "K", "K", "K", "Cl", "Cl", "Cl", "Al", "Al", "Al", "Al", "Al", "Al", "Al", "Al", "Co", "Co", "Co", "Co", "Co", "Co", "Co", "Co", "Al", "Al", "Al", "Al", "Al", "Al", "Al", "Al", "Co", "Co", "Co", "Co", "Co", "Co", "Co", "Co", "Al", "Al", "Al", "Al", "Al", "Al", "Al", "Al", "Co", "Co", "Co", "Co", "Co", "Co", "Co", "Co", "Al", "Al", "Al", "Al", "Al", "Al", "Al", "Al", "Co", "Co", "Co", "Co", "Co", "Co", "Co", "Co"], "positions_angstrom": [[-2.206, 9.35, 5.544], [-6.615, 9.35, 5.544], [-2.206, 3.114, 5.544], [-2.202, 6.231, 5.5], [-6.611, 6.231, 5.5], [2.207, 6.231, 5.5], [-4.409, 6.235, 7.645], [0.0, 0.0, 7.645], [0.0, 6.235, 7.645], [-4.409, 9.353, 7.645], [0.0, 3.118, 7.645], [-4.409, 3.118, 7.645], [-2.207, 9.364, 9.883], [2.159, 3.117, 10.001], [-2.16, 3.131, 9.951], [-2.174, 6.23, 9.898], [-6.674, 6.276, 9.963], [2.238, 6.218, 9.946], [-4.371, 6.167, 12.057], [-8.851, 6.152, 12.146], [0.011, 6.396, 12.05], [-4.408, 9.251, 12.142], [0.033, 3.289, 12.752], [0.005, 9.394, 11.905], [4.431, 7.438, 15.315], [6.649, 10.583, 15.219], [2.19, 9.022, 15.208], [4.402, 12.146, 15.316], [-0.041, 10.595, 15.22], [2.177, 13.723, 15.2], [-2.202, 12.136, 15.241], [0.011, 15.274, 14.652], [4.426, 9.794, 15.227], [2.208, 6.685, 15.429], [2.164, 11.385, 15.408], [-0.012, 8.245, 15.42], [-0.014, 12.964, 15.406], [-2.262, 9.799, 15.45], [-2.127, 14.474, 15.43], [-4.394, 11.327, 15.43], [5.512, 9.027, 17.32], [3.306, 5.899, 17.366], [3.305, 10.577, 17.317], [1.1, 7.466, 17.364], [1.092, 12.15, 17.358], [-1.112, 9.025, 17.362], [-1.098, 13.701, 17.372], [-3.314, 10.582, 17.378], [3.308, 8.253, 17.376], [5.504, 11.348, 17.376], [1.098, 9.807, 17.378], [3.298, 12.921, 17.39], [-1.107, 11.364, 17.4], [1.091, 14.487, 17.382], [-3.302, 12.922, 17.407], [-1.098, 16.03, 17.379], [4.406, 7.465, 19.399], [6.61, 10.583, 19.399], [2.201, 9.024, 19.399], [4.406, 12.142, 19.399], [-0.003, 10.583, 19.399], [2.201, 13.701, 19.399], [-2.208, 12.142, 19.399], [-0.003, 15.259, 19.399], [4.406, 9.804, 19.399], [2.201, 6.686, 19.399], [2.201, 11.362, 19.399], [-0.003, 8.245, 19.399], [-0.003, 12.921, 19.399], [-2.208, 9.804, 19.399], [-2.208, 14.48, 19.399], [-4.412, 11.362, 19.399], [5.508, 9.024, 21.391], [3.303, 5.907, 21.391], [3.303, 10.583, 21.391], [1.099, 7.465, 21.391], [1.099, 12.142, 21.391], [-1.106, 9.024, 21.391], [-1.106, 13.701, 21.391], [-3.31, 10.583, 21.391], [3.303, 8.245, 21.391], [5.508, 11.362, 21.391], [1.099, 9.804, 21.391], [3.303, 12.921, 21.391], [-1.106, 11.362, 21.391], [1.099, 14.48, 21.391], [-3.31, 12.921, 21.391], [-1.106, 16.039, 21.391]]}, "notes_on_the_results": {"warnings": ["The ceramic's top, from which the height is taken, is at its highest Cl, and 0.69 Å above the bare face's. Of the atoms in its outer 1 Å, 2 of 3 Cl have risen by 0.10 to 0.69 Å, 1 of 3 K has risen by 0.14 Å and 1 of 3 Cl has sunk by 0.13 Å. The rest have kept their heights within 0.1 Å."]}, "run_times": ["search of a film's placings with PET-MAD (88 atoms): 117 s on 16 vCPUs (AMD EPYC).", "r²SCAN+rVV10 relaxation of a slab, 5 runs (24 to 88 atoms): 17 to 186 s each on 16 vCPUs (AMD EPYC).", "r²SCAN+rVV10 levels of a slab (88 atoms): 45 s on 16 vCPUs (AMD EPYC)."]}